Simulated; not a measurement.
{"formula": "BaRhPdSb2", "space_group": "P4/nmm", "property": "orbital make-up of the electronic states", "method": {"name": "r²SCAN, with Löwdin's projections of the states", "program": "our DFT code", "known_error": "In our tests on 61 crystals, our DFT code and VASP agreed within 0.05 eV on a centre and 1 point on a share nine times in ten, but another choice of orbitals often changes a share by 10 to 60% of itself, and typically moves a centre by 0.1 eV, or by 0.3 for an early metal's d and 0.7 for a metal's p."}, "notes": ["Our DFT code projects the states on free atoms' orbitals, made orthogonal by Löwdin's method, and our own script averages over energy, so counts and shares are approximate.", "A shell's centre is the mean energy of the middle 80% of its filled states, over all its element's atoms, and its marks are the means around their 10% and 90% points. Its count includes its share of the bonds, so a formally empty shell has one too.", "Energies are from the Fermi level, and states are counted down to −12 eV, or −17 for Ba 5p, Sb 5s and Sb 5p. A shell may have gaps between its marks, so its centre is a mean and needn't be a level. Weight in a distant band can pull a mark far out, and the centre too.", "Densities of states are of both spins, and are converged to about 5%, except beside narrow peaks and in dips. Those at the Fermi level are averaged over about 0.1 eV, so beside a steep edge they take in its tail.", "The rest of the states lies in shells that aren't named, such as most elements' outer s, or in no orbital, as between the atoms. Most metals' empty p shells aren't projected on, so their neighbours' counts and shares take in part of that weight.", "The empty d shell of Ba is projected on for the shares, and not for the counts.", "The d shell of Ba is wide enough to take in part of the neighbours' states, so its weight at the Fermi level can be too high.", "These states are calculated without spin–orbit coupling, which would split Ba 5p and Sb 5p."], "structure": {"origin_choice": 2, "cell": {"a": 4.766, "c": 10.472}, "sites": [["Ba", "2c", 0.25, 0.25, 0.2477], ["Rh", "2c", 0.25, 0.25, 0.6146], ["Pd", "2a", 0.75, 0.25, 0], ["Sb", "2b", 0.75, 0.25, 0.5], ["Sb", "2c", 0.25, 0.25, 0.8709]], "relaxed_in": "r²SCAN", "starting_structure": "a calculated one from the Open Quantum Materials Database"}, "values": {"filled_shells": {"Ba 5p": {"electrons_per_atom": 6.0, "centre_eV": -13.3, "lower_mark_eV": -13.5, "upper_mark_eV": -12.2}, "Rh 4d": {"electrons_per_atom": 8.5, "centre_eV": -2.41, "lower_mark_eV": -4.3, "upper_mark_eV": -1.0}, "Pd 4d": {"electrons_per_atom": 9.4, "centre_eV": -2.97, "lower_mark_eV": -4.3, "upper_mark_eV": -1.5}, "Sb 5s": {"electrons_per_atom": 1.7, "centre_eV": -9.67, "lower_mark_eV": -10.9, "upper_mark_eV": -5.2}, "Sb 5p": {"electrons_per_atom": 3.6, "centre_eV": -3.15, "lower_mark_eV": -5.4, "upper_mark_eV": -0.6}}, "states_at_the_fermi_level_per_eV_per_atom": 0.52, "mean_states_per_eV_per_atom_in_ranges_from_the_fermi_level": {"−1.5 to 0 eV": 0.7, "−0.3 to 0 eV": 0.5, "0 to 0.3 eV": 0.55, "0 to 1.5 eV": 0.38}, "shares_at_the_fermi_level_percent": {"Sb 5p": 38, "Rh 4d": 21, "Ba 5d": 17, "Pd 4d": 14, "Sb 5s": 4, "the rest": 6}, "states_at_the_fermi_level_per_eV_per_atom_of_its_element": {"Ba 5d": 0.44, "Rh 4d": 0.55, "Pd 4d": 0.36, "Sb 5s": 0.047, "Sb 5p": 0.49}}, "ground_state": {"method": "r²SCAN", "program": "our DFT code", "energy_above_hull_meV_per_atom": 1, "magnetic_order": "none"}, "notes_on_the_results": {"notes": ["Within 1.5 eV of the Fermi level the density of states, per eV and atom and averaged over about 0.1 eV, is highest (0.98) at −1.15 eV. Within 1.5 eV of the Fermi level it is lowest (0.24) at +1.30 eV."]}, "run_times": {"this_property": ["Our DFT code, r²SCAN single point with density of states, 2 runs (10 atoms, 256 k-points, 1,372-point k-mesh for the density of states): 27 to 28 s each on 16 vCPUs (AMD EPYC).", "Of these, the runs added for the analysis of the shells (methods run: r²SCAN) used 7.2 vCPU-minutes.", "Of these, the runs added for the analysis of the Fermi level (methods run: r²SCAN) used 7.5 vCPU-minutes.", "A calculation may also rest on runs that weren't added for it."]}}